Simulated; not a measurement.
{"formula": "CoPdP2O7", "space_group": "C2", "property": "Bader charges", "method": {"name": "r²SCAN+U (U = 2.3 eV on Co), with Bader's analysis of the density", "program": "our DFT code", "known_error": "In our tests on over 100 crystals, our DFT code's and VASP's mean charges of an element differed by 0.01 e in the median, and by about 0.3 e at most, in perchlorates, where our DFT code's match a calculation with all the electrons."}, "notes": ["Sites are numbered by element in the order of the structure's list, and are given only where an element's atoms differ by 0.05 e or more.", "A Bader charge is not an oxidation state: in a salt it's usually smaller, and in an alloy it also counts how the atoms share the space.", "Our own script averages the atoms' charges, and gives any maximum of the density on a bond between two like atoms of a non-metal or metalloid to those atoms.", "The remaining notes are on the crystal's structure and ground state.", "In our tests on oxides, the gap in r²SCAN with a U missed measured ones by 0.5 eV on average, and was about as often too wide as too narrow.", "r²SCAN+U can choose the wrong magnetic order, or give one to a crystal that really has none."], "values": {"mean_charges_e": {"Co": 1.52, "Pd": 1.06, "P": 3.89, "O": -1.48}, "charges_of_unlike_sites_e": {"O1": -1.63, "O2": -1.42, "O3": -1.53, "O4": -1.41}, "mean_basin_volumes_Å3": {"Co": 9.8, "Pd": 16.3, "P": 2.8, "O": 13.7}}, "structure": {"cell": {"a": 6.957, "b": 8.409, "c": 4.569, "beta": 107.74}, "sites": [["Co", "2a", 0, 0, 0], ["Pd", "2a", 0, 0.6241, 0], ["P", "4c", 0.1935, 0.3226, 0.414], ["O", "2b", 0, 0.3786, 0.5], ["O", "4c", 0.1352, 0.8154, 0.2771], ["O", "4c", 0.1673, 0.1636, 0.2647], ["O", "4c", 0.223, 0.4608, 0.2116]], "relaxed_in": "r²SCAN+U (U = 2.3 eV on Co)", "starting_structure": "a calculated one from the Open Quantum Materials Database"}, "ground_state": {"method": "r²SCAN+U", "program": "our DFT code", "energy_above_hull_meV_per_atom": 60, "magnetic_order": "antiferromagnetic"}, "run_times": {"this_property": ["Our DFT code, r²SCAN+U single point with Bader charges (22 atoms, 144 k-points, spin-polarised): 77 s on 16 vCPUs (AMD EPYC)."]}}